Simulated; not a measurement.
{"formula": "LaIn5", "space_group": "Immm", "property": "plasma frequency and Fermi velocity", "method": {"name": "r²SCAN", "program": "The DFT code and BoltzTraP2 26.3.1", "known_error": "In our tests on 28 metals, its plasma frequencies missed the measured ones by 13% in the median and were mostly too high, most of all in the magnets Fe and FeSn, at 1.7 and 2.6 times the measured."}, "notes": ["BoltzTraP2 interpolated the bands from 4426 irreducible k-points. The sums over the Fermi surface are at 300 K, without spin–orbit coupling. The plasma frequency is Drude's, unscreened. All electrons are taken to have one mean free path λ, which isn't calculated. Correlations that make electrons heavier are left out."], "values": {"plasma_frequency_eV": 5.57, "rms_fermi_velocity_1e5_m_per_s": 8.57, "resistivity_times_mean_free_path_1e-16_ohm_m2": 14.3, "lowest_plasma_frequency_eV": 5.44, "highest_plasma_frequency_eV": 5.77, "resistivity_times_mean_free_path_along_best_axis_1e-16_ohm_m2": 13.6, "resistivity_times_mean_free_path_along_worst_axis_1e-16_ohm_m2": 15.1}, "structure": {"cell": {"a": 5.023, "b": 6.678, "c": 9.562}, "sites": [["La", "2a", 0, 0, 0], ["In", "2d", 0.5, 0, 0.5], ["In", "8l", 0, 0.2436, 0.3337]], "relaxed_in": "r²SCAN", "starting_structure": "a calculated one from the Alexandria database"}, "ground_state": {"method": "r²SCAN", "program": "dft", "energy_above_hull_meV_per_atom": 18, "magnetic_order": "none"}, "notes_on_the_results": {"notes": ["The plasma frequency is 5.77 eV along a, 5.48 along c and 5.44 along b, with a root mean square of 5.57. On their own k-mesh, these sums have 0.43 states per eV and atom at the Fermi level.", "The resistivity times λ is 13.6 × 10⁻¹⁶ Ω m² along a, 14.4 along c and 15.1 along b, with a harmonic mean of 14.3."]}, "run_times": {"this_property": ["r²SCAN single point with band energies (6 atoms, 256 k-points, bands at 102 k-points): 21 s on 4 vCPUs (AMD EPYC).", "r²SCAN single point with band energies, 9 runs (6 atoms, 256 k-points): from 10 s (bands at 231 k-points) to 59 s (bands at 2,213 k-points) on 16 vCPUs (AMD EPYC), summing to 3.4 min.", "BoltzTraP2, band interpolation and Boltzmann transport, 4 runs (6 atoms, 5 bands): from 11 s (102 irreducible k-points) to 20 s (1,586 irreducible k-points) on 4 vCPUs (Intel Xeon), summing to 54 s.", "BoltzTraP2, band interpolation and Boltzmann transport (6 atoms, 5 bands, 4,426 irreducible k-points): 66 s on 32 vCPUs (Intel Xeon).", "Together these used 94 vCPU-minutes."]}}